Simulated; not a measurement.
{"material": "amorphous Si₆₆Al₂₂Ca₁₂ oxide", "nominal_atomic_percent": {"Al": 7.94, "Ca": 4.33, "O": 63.9, "Si": 23.83}, "how_its_cells_were_made": "The learned potential PET-MAD-S 1.6 cooled 6 melts of about 101 atoms (starting temperature 4000 to 4400 K) at 87 to 97 K/ps, with its pressure corrected to DFT's, to 45% of their starting temperature, and then to 300 K in a few ps. VASP, in r²SCAN+rVV10 without spin, then relaxed each glass's atoms and volume at 0 K. Springs kept the hot anions from pairing. So fast a quench leaves more disorder than a real glass has, and the composition may really crystallise or unmix.", "cells": 6, "density": {"method": "The volume that VASP's r²SCAN+rVV10 gave after the learned potential's quench.", "known_error": "It was 4% from the measured density (root mean square) in 45 oxide glasses and dense films.", "caution": "Some of these results are doubtful; see the notes after them.", "g_per_cm3": 2.46, "notes_on_the_results": {"caution": ["In cells 1 and 4, 7 to 7.6% of the volume lies over 2.2 Å from any atom, where another cell of this glass has 1%. Such holes can put the density, the conductivity and the dielectric constants far under a dense film's."]}}, "thermal_conductivity": {"method": "Calculated by the harmonic theory of Allen and Feldman, in r²SCAN+rVV10 without spin, by our plane-wave PAW DFT code. That relaxed each cell's atoms again at its volume, to 0.003 eV/Å, and found its force constants by perturbation theory, at 500 eV and Γ. They were interpolated to 4×4×4 wavevectors, with the long-ranged forces of the Born charges. A mode's diffusivity sums its couplings to the others by the heat flux, and we gave that sum's delta function a Gaussian's standard deviation of 1.4 meV, which is four spacings of the lower half of the modes. The modes have Bose–Einstein statistics, and the structure is frozen at every temperature. Anharmonicity, the long free paths of sound waves, any electrons' heat and a film's interfaces are left out.", "known_error": "It usually reads low, and it failed its check on films. For about 55 bulk oxide glasses at room temperature, it gave a median 0.8 of the measured value, and 0.65 to 1.1 for eight in ten. About a quarter of those were measured as diffusivities, which we multiplied by our own heat capacities. For 19 oxide and nitride films the median was 0.8 too, but that range was 0.5 to 1.6, and it predicted the changes between one laboratory's films no better than assuming none. In–Zn and In–Ga–Zn oxides read 0.45 to 0.75, and no oxide of Hf or Zr could be checked. Other temperatures are nearly unchecked, and the cold values can be much lower still, as Si₃N₄'s was at 100 K.", "numerical_tests": "In tests on three to fourteen oxide cells each, other k-points, a higher cutoff or HSE06 moved the value at 300 K by under 2%. Twice the atoms moved Al₂O₃'s by 2%, and SiO₂'s by −1 ± 8%. VASP's force constants, with our own sum, agreed within 3% in two cells.", "cautions": ["Some of these results are doubtful; see the notes after them."], "at_300_k_w_per_m_k": 0.899, "its_standard_error_over_the_cells": 0.03, "by_cell_at_300_k_w_per_m_k": {"1": 0.796, "2": 0.904, "3": 0.908, "4": 0.823, "5": 0.993, "6": 0.972}, "thermal_diffusivity_at_300_k_mm2_per_s": 0.49, "by_temperature_w_per_m_k": {"100 K": 0.449, "150 K": 0.625, "200 K": 0.747, "250 K": 0.834, "300 K": 0.899, "400 K": 0.988, "500 K": 1.04, "600 K": 1.08}, "notes_on_the_results": {"cautions": ["In cell 6, some interpolated modes away from Γ are imaginary, and are left out."]}}, "minimum_thermal_conductivity": {"method": "Cahill and Pohl's formula, for comparison, with the speeds of sound from Voigt's averages of VASP's r²SCAN+rVV10 elastic constants. For those a learned potential proposed how the ions follow a strain.", "known_error": "For about 75 oxides and nitrides, the value at 300 K was a median 1.0 times the measured one, and 0.7 to 1.6 for eight in ten. Such cells' Young's moduli average about a fifth under the measured ones, so the speeds are probably a tenth low.", "longitudinal_and_transverse_speeds_km_per_s": [5.86, 3.41], "at_300_k_w_per_m_k": 1.1, "at_high_temperature_w_per_m_k": 1.2}, "thermodynamics": {"method": "Our harmonic sums over the same r²SCAN+rVV10 modes of our DFT code, at constant volume.", "known_error": "They weren't checked against measurements. They leave out anharmonicity, expansion, the glass transition and the configurational entropy.", "heat_capacity_j_per_g_k": {"100 K": 0.271, "150 K": 0.424, "200 K": 0.552, "250 K": 0.657, "300 K": 0.744, "400 K": 0.874, "500 K": 0.961, "600 K": 1.02}, "vibrational_entropy_at_300_k_j_per_k_and_mole_of_atoms": 14.9, "zero_point_energy_mev_per_atom": 97.7}, "vibrations": {"method": "Our sums over the same harmonic r²SCAN+rVV10 modes and Allen–Feldman diffusivities of our DFT code, with the cells pooled. A participation ratio is 1 where all atoms share a mode's energy equally.", "known_error": "They weren't checked against measurements. In four cells of various glasses, VASP's wavenumbers agreed within about 5 cm⁻¹ (root mean square). So small a cell describes the lowest band poorly, and overstates a localised mode's participation ratio.", "columns": ["per cent of the modes", "their mean diffusivity in mm²/s", "per cent of the conductivity at 300 K", "their mean participation ratio at Γ", "per cent of the infrared intensity at Γ, by the Born charges of every cell"], "by_wavenumber_per_cm": {"0 to 100": [6.1, 0.886, 17.6, 0.4, 0.4], "100 to 200": [12.8, 0.694, 28.0, 0.43, 1.6], "200 to 300": [13.2, 0.546, 21.1, 0.45, 2.6], "300 to 400": [13.1, 0.42, 14.5, 0.48, 5.0], "400 to 500": [11.6, 0.325, 8.6, 0.44, 10.7], "500 to 600": [6.1, 0.268, 3.1, 0.37, 4.3], "600 to 700": [6.3, 0.281, 2.7, 0.31, 5.4], "700 to 800": [7.0, 0.239, 2.1, 0.28, 7.5], "800 to 900": [4.2, 0.111, 0.5, 0.16, 6.3], "900 to 1000": [5.0, 0.102, 0.4, 0.1, 16.9], "1000 to 1100": [7.7, 0.186, 0.8, 0.19, 24.9], "1100 to 1200": [6.0, 0.262, 0.6, 0.17, 12.8], "1200 to 1300": [1.0, 0.17, 0.1, 0.05, 1.7]}}, "dielectric_response": {"method": "Perturbation theory in r²SCAN+rVV10 by our DFT code, on a shifted 2×2×2 mesh, with the ions' part from the harmonic modes at Γ. One soft mode can dominate that part in a cell, so these are medians over every cell.", "known_error": "These weren't themselves checked against measurements. In 356 oxide cells both constants were a median 2% above those of a method in VASP, whose static constant erred by about 25% against measured oxides. That one was 1.6 to 1.8 times too high for five of nine films with much La or Zr, and only 0.4 to 0.6 of the four highest measured constants, those of Nb₂O₅, SrTa₂O₆, LaLuO₃ and a bismuth borate.", "electronic_dielectric_constant": 2.36, "static_dielectric_constant": 5.77, "mean_born_charges_e": {"Al": 2.69, "Ca": 2.35, "O": -1.66, "Si": 3.13}}, "run_times": ["r²SCAN+rVV10 relaxation, perturbation theory with a field and Allen–Feldman sums in our DFT code, 6 runs (100 to 102 atoms): 329 to 479 s each on 16 vCPUs (AMD EPYC)."]}